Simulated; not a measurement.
{"formula": "CaMg2AgAu4", "space_group": "R-3m", "property": "optical response and colour of a metal", "method": {"name": "r²SCAN", "program": "dft", "known_error": "In our tests on 21 metals, its reflectance near 633 nm missed the measured one by 4 percentage points in the median, but by 19 to 28 in copper, TiN and AuAl₂, and in an earlier test by 38 in VN."}, "notes": ["The spectrum is that of independent particles, without local fields or spin–orbit coupling. The free electrons' damping isn't calculated, but taken as 0.1 eV. The transitions between bands are smeared by 0.1 eV, and their lifetimes, which would smooth peaks and dips, are left out.", "A reflectance is a flat surface's at normal incidence, and the colour is that of its mirror reflection in daylight. They and ε are means over polarisations. The film is free-standing and has that mean ε, and the sunlight is AM1.5G. The sphere is far smaller than the wavelength, and a value for a range is a mean over photon energy. The dip is the lowest clear local minimum from 390 to 750 nm, and its place is only rough.", "r²SCAN puts the filled d bands of Au too high, so any transitions from them begin too low, in a true metal by some tenths of an eV.", "The lowest plasmon is taken as the first energy at which ε₁ rises through zero with an ε₂ under 2, or under 5 if that zero is sharp. The strongest peak of energy loss can lie far higher."], "structure": {"cell": {"a": 4.626, "c": 25.558}, "sites": [["Ca", "3a", 0, 0, 0], ["Mg", "6c", 0, 0, 0.2384], ["Ag", "3b", 0, 0, 0.5], ["Au", "6c", 0, 0, 0.1226], ["Au", "6c", 0, 0, 0.3921]], "relaxed_in": "r²SCAN", "starting_structure": "a calculated one from the Alexandria database"}, "values": {"unscreened_plasma_energy_of_free_electrons_eV": 5.81, "least_unscreened_plasma_energy_over_polarisations_eV": 4.77, "polarisation_of_plasmon_and_onset": "across c", "lowest_plasmon_eV": 7.87, "interband_onset_eV": null, "reflectance_percent": {"450 nm": 66, "550 nm": 76, "633 nm": 77, "650 nm": 77}, "permittivity_at_633_nm": {"ε1": -18, "ε2": 15}, "dip_in_reflectance": {"wavelength_nm": 700, "reflectance_percent": 73}, "interband_ε2": {"0.5 eV": 88, "0.75 eV": 55, "1 eV": 33, "1.25 eV": 24, "1.5 eV": 23, "2 eV": 13, "3 eV": 5.5, "5 eV": 3.7}, "plasmonic_quality_−ε1/ε2_at_633_nm": 1.2, "colour_CIELAB": {"L*": 89, "a*": -1, "b*": 7, "C*": 7}, "sunlight_absorbed_by_an_opaque_piece_percent": 24, "daylight_through_a_10_nm_film_percent": 32, "width_of_hyperbolic_range_eV": 0.0, "absorption_of_a_small_sphere_in_water_um2_per_um3": {"400 to 700 nm": 23, "700 to 1350 nm": 3.4}, "mean_interband_ε2_from_800_to_2500_nm": 40}, "ground_state": {"method": "r²SCAN", "program": "dft", "energy_above_hull_meV_per_atom": 91, "magnetic_order": "none"}, "notes_on_the_results": {"notes": ["The free electrons' plasma energy is 5.81 eV (6.3 across c and 4.8 along c). The plasmon is given for light polarised across c, where the crystal conducts best. With the transitions between bands, the lowest plasmon lies at 7.87 eV, where that polarisation's ε₁ rises through zero and ε₂, with the free electrons' part, is 2.0. By axis, the lowest plasmons are: 7.87 eV across c and none under 8 eV (a zero at 6.68 eV is too damped) along c.", "For light polarised across c, the ε₂ of the transitions between bands is already over 1 at 0.3 eV, the lowest energy that is looked at, so no onset is given. A clear window, in which it stays under 1 just above the plasmon, is looked for only where the plasmon lies under 5 eV.", "At 633 nm, depending on the polarisation, it reflects 78% across c and 76% along c, a contrast of 3 points by the unrounded values.", "Between 0.5 and 5 eV, a small sphere of it in water absorbs with its most prominent peak at 4.15 eV, where its cross-section for each volume is 108 μm² per μm³ and ε is −2.1 + 3.3i. The sphere's plasmon needs ε₁ near −3.5 and a small ε₂.", "From 6.68 eV to 7.86 eV, ε₁ is negative for one polarisation and positive for another. But to count as hyperbolic it has to be larger in size than ε₂ in both, and no such range is 0.05 eV wide. Within that stretch it comes nearest at 6.97 eV, where ε is −0.34 + 2.5i across c and 0.31 + 2.3i along c."]}, "run_times": {"this_property": ["r²SCAN single point with independent-particle optics (8 atoms, 400 k-points, 115 bands, k·p interpolation between the k-points): 69 s on 4 vCPUs (AMD EPYC)."]}}